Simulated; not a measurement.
{"formula": "YZrAg4", "space_group": "P4/mmm", "property": "electric field gradients and quadrupole couplings", "method": {"name": "r²SCAN", "program": "dft", "known_error": "In our tests on 74 crystals, none a known magnet or with a U, 83 quadrupole couplings lay typically 10% from the measured ones, but small ones can be far off, and in four salts with nearly degenerate d orbitals Fe's Mössbauer splittings were mostly 1.6 to 3 times too large."}, "notes": ["The gradients are for atoms at rest. Vzz is the tensor's principal value of largest size. A coupling is the size of eQVzz/h, for the isotope's tabulated quadrupole moment Q (Stone, IAEA, INDC(NDS)-0833, 2021). A site's number counts its element's sites in the structure's order.", "The gradients are those of the magnetic state, whose order, uneven filling of the orbitals or slight distortion can give a site a gradient or an asymmetry that the structure's symmetry forbids. Where it makes a site's atoms differ, the largest is given. An NQR line leaves out the hyperfine field of that order, which would split it.", "The remaining notes are on the crystal's structure and ground state.", "r²SCAN can give a metal moments that are too large, or that the real one lacks, and can choose the wrong order."], "caution": "Some of these results are doubtful; see the notes after them.", "values": {"sites": {"Y": {"Vzz_1e21_V_per_m2": 1.27, "asymmetry": 0.0}, "Zr": {"Vzz_1e21_V_per_m2": 3.02, "asymmetry": 0.0, "Vzz_axis": "along c (towards a neighbouring Ag)", "isotope": "91Zr", "quadrupole_coupling_size_MHz": 12.9, "highest_NQR_line_MHz": 3.86}, "Ag1": {"Vzz_1e21_V_per_m2": 0.5, "asymmetry": 0.0}, "Ag2": {"Vzz_1e21_V_per_m2": -2.55, "asymmetry": 0.0}}}, "structure": {"cell": {"a": 3.62, "c": 9.146}, "sites": [["Y", "1a", 0, 0, 0], ["Zr", "1d", 0.5, 0.5, 0.5], ["Ag", "2g", 0, 0, 0.3353], ["Ag", "2h", 0.5, 0.5, 0.1801]], "relaxed_in": "r²SCAN", "starting_structure": "a calculated one from the Open Quantum Materials Database"}, "ground_state": {"method": "r²SCAN", "program": "dft", "energy_above_hull_meV_per_atom": 38, "magnetic_order": "antiferromagnetic", "kind_of_order_is_decided_in_this_method": false}, "notes_on_the_results": {"notes": ["At Y, Ag1 and Ag2, a coarser mesh of k-points may change the gradient by up to a quarter, or by 0.04 × 10²¹ V/m² where it is small.", "The remaining notes are on the crystal's structure and ground state.", "The magnetic order is undecided, since the lowest states are too close to rank with confidence."]}, "run_times": {"this_property": ["r²SCAN single point with electric field gradients, 2 runs (12 atoms, spin-polarised): 50 s (392 k-points) and 63 s (784 k-points) on 16 vCPUs (AMD EPYC)."]}}